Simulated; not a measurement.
{"formula": "LaLuO3", "space_group": "Pnma", "property": "core-level shift in X-ray photoemission", "of": {"line": "La 3d", "reference": "fcc lanthanum, in space group 225"}, "method": {"name": "r²SCAN without spin–orbit coupling, with a core electron taken out of one atom in a supercell of 40 atoms, and the valence electrons relaxed (ΔSCF). Our own script subtracts the reference crystal's result", "program": "VASP 6.6.1, with our DFT code and pydefect 0.10.1 for a charged supercell's images", "known_error": "We have set no line of La against a measurement, and it may miss by more than other elements' did. In our tests on 16 lines of oxides with a gap, 11 shifts were 0.4 to 1.5 eV above the measured ones, by 1.1 on average, and the others, which were Ti's and those of the narrow-gap Bi₂O₂Se, were up to 0.8 below them."}, "notes": ["The hole leaves the supercell charged. The screening part includes a correction of +0.56 eV for its periodic images, with the electrons' permittivity of 4.2 to 4.5 that our DFT code gives in r²SCAN.", "Counted from the valence band's top, as the known error's measurements of such crystals are too, a shift tells as much of that top as of the atom's charge. Counted from the Fermi level, as most spectra are, the line would lie higher by up to that top's real distance from the conduction band. The top is r²SCAN's, whose error differs between kinds of state, so a small shift between two crystals with unlike tops may be the functional's.", "The f states of Lu are treated as ordinary bands, without spin–orbit coupling or a correction for their correlation. If they lie at the valence band's top, the energy, which is counted from there, is less sure than usual.", "A real line of La is often split, since a hole can change the filling of the f shell or couple to it, and this gives only one energy for it. The shell needn't screen the hole here as it does in the reference, which can itself shift the line by 1 eV or more. In our tests, a second code's shift was 0.7 eV lower than VASP's for La in LaN, and 1.2 for Ce in CeO₂.", "A positive shift is a higher binding energy than the reference's. The initial-state part is from the level's depth in the ground state, and the screening part is positive where the hole is screened less well than in the reference. Satellites, vibrations and surfaces are left out.", "The level's depth is from the crystal's own cell, and the screening part from two runs of the supercell with the same settings, with the hole and without. There the hole's atom is a species of its own, and the others may have softer PAW files.", "The reference was calculated at its structure as relaxed in r²SCAN.", "The remaining notes are on the crystal's structure and ground state.", "The gap in r²SCAN is typically 20 to 30% too narrow, by our tests."], "values": {"binding_energy_shift_eV": 0.76, "initial_state_part_eV": -3.04, "screening_part_eV": 3.8, "counted_from": "the valence band's top", "reference_counted_from": "the Fermi level"}, "structure": {"cell": {"a": 6.009, "b": 8.373, "c": 5.818}, "sites": [["La", "4c", 0.0491, 0.25, 0.4856], ["Lu", "4a", 0, 0, 0], ["O", "4c", 0.4498, 0.25, 0.62], ["O", "8d", 0.1963, 0.5637, 0.6947]], "relaxed_in": "r²SCAN", "starting_structure": "a calculated one from the Materials Project"}, "ground_state": {"method": "r²SCAN", "program": "our DFT code", "energy_above_hull_meV_per_atom": 0, "magnetic_order": "none"}, "notes_on_the_results": {"notes": ["Only the shift is given, since we have no measured line of the reference to set a scale."]}, "run_times": {"this_property": ["Our DFT code, r²SCAN DFPT permittivity and Born charges with their ground state (20 atoms, 36 k-points, further k-points of its own for the field's response): 15 s on 16 vCPUs (AMD EPYC).", "pydefect, image-charge correction: 2 s on 4 vCPUs (AMD EPYC).", "Its runs, timed or not, include those on its reference."]}}